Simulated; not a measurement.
{"material": "amorphous SiO₂/largely crystalline HfO₂ with an oxide layer of 75% Ba and 25% Sc", "family": "dipole layers between amorphous silica and largely crystalline hafnia", "design": {"dopant": "Ba", "codopant": "Sc", "share": 25}, "added_cations_1e14_per_cm2": {"Ba": 5.44, "Sc": 1.81}, "method": "Learned potentials made this structure. NEP89 quenched the two films, and PET-MAD relaxed them, and then, with every mass set to 25 u, melted the middle of the stack at 5000 K, held it at 3200 K for 4.5 ps, cooled it to 1400 K in 9 ps and then to 100 K, and relaxed it. r²SCAN at 500 eV (PAW, Γ point, dipole correction) then relaxed it for up to 12 steps, towards 0.12 eV/Å. Atoms tagged 0 stayed where the potentials put them, and those tagged 2 moved as one body. The undoped stacks' and crystalline oxides' values were calculated beforehand in the DFT code, with the same PAW files. A threshold shift is the vacuum step of a blank, which is the same stack with a layer of HfO₂, less this stack's.", "check_against_measurements": "This method missed its check: for six elements, differences between mean shifts were 0.32 V off, where 0.25 was allowed and predicting no change gives 0.44. That supports a large change's direction, and not its size. The other quantities are unchecked. No measured shift was compared for Ba. Measured with Sc alone, in other stacks: −0.05 V for a whole film of its oxide, with fixed charge taken out (Adachi et al., ECS Transactions 11(4), 157, 2007).", "limits": "There is no silicon channel, gate metal or fixed charge, and the layer was put at the interface by hand. The potentials have no explicit long-range electrostatics. PET-MAD's energies favour large dipoles more than r²SCAN's do, so it probably exaggerates differences between layers. The slab's free faces can set its gap. The melt's height is fixed by an assumed volume for each oxide, which the added thickness mostly repeats.", "note": "This is one small glass. Its step scatters from glass to glass by 0.6 to 1.2 V, depending on the layer, so only the mean of many is a prediction. A state's shares are as the DFT code divides it among the atoms, and another division would give other shares.", "zero_of_the_shifts": "The blank only adds HfO₂ to HfO₂, which should shift nothing, yet its vacuum step lies 0.26 ± 0.05 V from that of the stack with no layer, for an unknown cause. So the zero of these shifts is unsure by about that much, and those from the blank were mostly more negative than the measured ones.", "threshold_shift_of_all_cells_V": {"mean": -1.13, "standard_error": 0.088, "cells": 126, "mean_from_the_stack_with_no_layer": -0.873}, "r2SCAN": {"vacuum_step_hafnia_less_silica_eV": -1.364, "slab_gap_eV": 3.64, "highest_filled_state_shares": {"Si": 0.01, "O": 0.9, "Hf": 0.0, "Ba": 0.09, "Sc": 0.0}, "lowest_empty_state_shares": {"Si": 0.0, "O": 0.4, "Hf": 0.59, "Ba": 0.0, "Sc": 0.01}, "threshold_shift_V": -0.33, "largest_force_left_eV_per_angstrom": 0.61, "dopants": {"Ba": {"effective_coordination_number": 5.4, "oxygen_bond_angstrom": 2.706, "share_of_its_oxygens_on_Si": 0.72, "share_of_its_oxygens_on_Hf": 0.4}, "Sc": {"effective_coordination_number": 5.59, "oxygen_bond_angstrom": 2.093, "share_of_its_oxygens_on_Si": 0.33, "share_of_its_oxygens_on_Hf": 0.67}}, "Si_O_Si_bridges": 40, "oxygens_on_one_Si": 16, "O_O_bonds": 0}, "structure_from_the_learned_potentials": {"cell_angstrom": [10.5, 10.5, 29.0], "elements": "Si O O O O O Si O O O O O Si Si O Si O O O Si O O O Si O Si Si Si O O Si Si O Si Si Si O O O Si Si O Si O O Si O O O O O Si O Si O O O O Si O Si O Si O O O O O O O O O O O O O O O Hf Hf O O O O O Hf Hf Hf Hf O O O O O O O Hf O Hf Hf O Hf O Hf Hf O O O O O Hf O O O O O O Hf O O O Hf O O Hf Hf O Hf O O Hf O Hf Hf O Hf O O O O O O Hf Hf O Ba O O O O O Ba Ba O Ba Sc Ba O O Ba Sc", "tags": "11011111001111111000010010000111011000100000100000101010101000101110011111122212122121211121221121222221222111211212211212111112221221221112221111111111111111111", "positions_angstrom": [[0.365, 2.39, 11.396], [1.16, 4.12, 17.916], [5.498, 1.942, 7.609], [5.496, 8.366, 11.866], [9.453, 2.299, 12.218], [3.781, 7.58, 9.931], [2.559, 6.75, 9.264], [10.395, 3.185, 15.647], [8.62, 5.064, 6.51], [3.021, 6.167, 7.816], [4.264, 1.08, 12.28], [7.911, 4.388, 11.414], [5.332, 7.625, 10.477], [7.899, 2.736, 11.57], [9.136, 9.044, 12.782], [9.135, 7.419, 12.806], [6.06, 6.15, 10.488], [2.45, 4.68, 5.607], [6.457, 4.384, 7.838], [3.416, 8.642, 6.071], [3.221, 0.674, 7.249], [8.244, 5.769, 9.072], [1.993, 8.897, 6.867], [6.089, 3.212, 6.787], [8.228, 6.757, 14.002], [8.752, 9.887, 7.132], [2.376, 6.126, 6.301], [6.188, 8.374, 7.622], [5.011, 3.895, 5.784], [3.697, 1.476, 9.701], [2.291, 4.628, 11.598], [3.303, 1.837, 11.27], [9.232, 0.253, 5.832], [7.664, 5.78, 10.596], [1.258, 3.54, 16.347], [0.744, 7.982, 7.393], [3.233, 3.182, 7.602], [9.786, 8.64, 7.304], [1.201, 7.627, 8.941], [7.53, 5.58, 7.626], [8.826, 3.444, 6.411], [0.48, 1.343, 7.45], [0.002, 1.269, 5.89], [3.533, 9.895, 5.04], [2.184, 5.664, 10.376], [3.462, 3.5, 6.003], [7.404, 2.807, 5.94], [4.726, 8.61, 7.004], [8.807, 0.345, 8.451], [3.287, 2.171, 5.096], [0.137, 6.874, 13.011], [3.953, 1.818, 8.151], [1.702, 1.45, 11.7], [2.821, 0.724, 5.643], [6.946, 2.367, 12.834], [9.991, 2.781, 5.483], [3.373, 3.471, 11.27], [9.069, 2.975, 7.953], [6.882, 0.265, 16.354], [6.768, 6.92, 7.204], [9.789, 1.638, 8.51], [0.836, 6.633, 6.463], [3.244, 4.687, 14.386], [7.237, 9.408, 6.958], [7.652, 1.914, 10.271], [0.019, 1.942, 9.891], [0.836, 3.915, 11.672], [3.229, 7.18, 5.39], [1.272, 0.677, 5.129], [8.429, 6.977, 11.353], [4.415, 5.585, 15.104], [6.127, 8.497, 9.253], [1.003, 2.027, 19.747], [9.015, 5.488, 20.254], [9.042, 1.982, 20.282], [10.112, 5.446, 23.91], [2.055, 5.452, 23.95], [7.623, 3.704, 22.142], [2.507, 1.669, 18.44], [0.907, 0.196, 23.53], [1.05, 5.437, 20.08], [10.149, 3.695, 21.953], [2.056, 8.945, 23.95], [6.336, 9.109, 19.988], [4.857, 5.458, 23.892], [10.385, 0.178, 19.85], [3.487, 8.95, 22.415], [10.338, 3.762, 19.803], [2.55, 5.571, 18.694], [1.253, 0.033, 18.213], [4.858, 1.957, 23.893], [1.05, 8.917, 20.13], [10.149, 7.198, 21.954], [4.898, 7.202, 21.933], [8.953, 3.734, 18.34], [3.917, 4.039, 18.058], [8.74, 5.453, 22.438], [6.027, 3.096, 15.333], [8.74, 1.954, 22.437], [0.907, 7.198, 23.532], [7.625, 7.205, 22.142], [6.148, 0.206, 23.525], [4.857, 8.955, 23.889], [2.506, 8.87, 18.723], [0.909, 3.697, 23.532], [2.369, 0.198, 22.132], [4.897, 3.701, 21.937], [3.747, 0.073, 18.296], [2.147, 2.187, 16.55], [3.726, 5.349, 20.301], [6.15, 3.704, 23.525], [7.087, 5.459, 16.502], [9.03, 8.896, 20.248], [7.297, 5.455, 23.954], [6.277, 5.404, 19.978], [2.372, 3.701, 22.135], [10.112, 8.954, 23.909], [7.749, 8.885, 18.526], [6.441, 3.611, 18.187], [2.059, 1.947, 23.95], [6.548, 7.276, 18.3], [6.15, 7.205, 23.522], [6.31, 1.913, 20.0], [3.743, 2.017, 20.122], [7.673, 5.531, 18.514], [7.804, 1.999, 18.548], [1.164, 8.98, 15.108], [3.488, 1.95, 22.418], [7.3, 1.957, 23.96], [7.621, 0.207, 22.143], [5.133, 3.713, 19.819], [7.297, 8.957, 23.956], [3.488, 5.453, 22.417], [5.158, 0.208, 19.802], [2.369, 7.2, 22.13], [8.739, 8.956, 22.436], [3.758, 7.213, 18.346], [3.665, 3.176, 14.155], [1.275, 7.211, 18.227], [4.896, 0.204, 21.936], [10.117, 1.947, 23.906], [10.148, 0.194, 21.951], [10.369, 7.188, 19.831], [5.423, 4.41, 16.502], [7.674, 9.314, 16.411], [7.461, 10.077, 11.137], [6.382, 0.286, 17.977], [9.008, 0.2, 18.422], [3.758, 8.996, 20.301], [2.721, 5.384, 12.984], [2.018, 4.766, 15.53], [0.052, 6.959, 15.704], [6.093, 7.829, 14.614], [9.062, 7.192, 18.241], [8.331, 4.027, 14.508], [5.251, 1.888, 13.9], [10.36, 0.449, 15.836], [7.901, 1.537, 16.451], [5.827, 0.26, 15.134], [1.623, 8.857, 12.749], [5.214, 7.256, 19.842]]}, "structure_after_r2SCAN": {"cell_angstrom": [10.5, 10.5, 29.0], "elements": "Si O O O O O Si O O O O O Si Si O Si O O O Si O O O Si O Si Si Si O O Si Si O Si Si Si O O O Si Si O Si O O Si O O O O O Si O Si O O O O Si O Si O Si O O O O O O O O O O O O O O O Hf Hf O O O O O Hf Hf Hf Hf O O O O O O O Hf O Hf Hf O Hf O Hf Hf O O O O O Hf O O O O O O Hf O O O Hf O O Hf Hf O Hf O O Hf O Hf Hf O Hf O O O O O O Hf Hf O Ba O O O O O Ba Ba O Ba Sc Ba O O Ba Sc", "tags": "11011111001111111000010010000111011000100000100000101010101000101110011111122212122121211121221121222221222111211212211212111112221221221112221111111111111111111", "positions_angstrom": [[0.442, 2.431, 11.355], [1.462, 4.547, 17.6], [5.498, 1.942, 7.609], [5.347, 8.474, 11.844], [9.527, 2.374, 12.165], [3.76, 7.506, 9.978], [2.531, 6.75, 9.238], [10.736, 3.581, 15.313], [8.62, 5.064, 6.51], [3.021, 6.167, 7.816], [4.324, 1.14, 12.254], [8.108, 4.563, 11.396], [5.32, 7.652, 10.49], [8.043, 2.905, 11.447], [8.64, 9.305, 12.754], [9.283, 7.809, 12.583], [6.164, 6.249, 10.573], [2.45, 4.68, 5.607], [6.457, 4.384, 7.838], [3.416, 8.642, 6.071], [3.221, 0.674, 7.249], [8.28, 5.816, 9.033], [1.993, 8.897, 6.867], [6.089, 3.212, 6.787], [8.71, 6.872, 13.82], [8.752, 9.887, 7.132], [2.376, 6.126, 6.301], [6.188, 8.374, 7.622], [5.011, 3.895, 5.784], [3.742, 1.44, 9.699], [2.349, 4.679, 11.481], [3.359, 1.894, 11.238], [9.232, 0.253, 5.832], [7.791, 5.941, 10.571], [1.571, 3.953, 16.046], [0.744, 7.982, 7.393], [3.233, 3.182, 7.602], [9.786, 8.64, 7.304], [1.206, 7.663, 8.938], [7.53, 5.58, 7.626], [8.826, 3.444, 6.411], [0.48, 1.343, 7.45], [0.002, 1.269, 5.89], [3.533, 9.895, 5.04], [2.078, 5.564, 10.19], [3.462, 3.5, 6.003], [7.404, 2.807, 5.94], [4.726, 8.61, 7.004], [8.807, 0.345, 8.451], [3.287, 2.171, 5.096], [0.393, 7.719, 12.605], [3.953, 1.818, 8.151], [1.778, 1.491, 11.689], [2.821, 0.724, 5.643], [6.994, 2.514, 12.612], [9.991, 2.781, 5.483], [3.428, 3.515, 11.153], [9.069, 2.975, 7.953], [7.268, 0.667, 16.026], [6.768, 6.92, 7.204], [9.789, 1.638, 8.51], [0.836, 6.633, 6.463], [3.508, 5.032, 14.103], [7.237, 9.408, 6.958], [7.841, 2.126, 10.116], [0.126, 1.977, 9.848], [0.929, 3.936, 11.728], [3.229, 7.18, 5.39], [1.272, 0.677, 5.129], [8.585, 7.188, 11.191], [4.717, 5.932, 14.723], [6.08, 8.517, 9.25], [1.369, 2.484, 19.401], [9.369, 5.938, 19.877], [9.404, 2.452, 19.907], [10.485, 5.903, 23.537], [2.428, 5.909, 23.576], [7.996, 4.161, 21.768], [2.88, 2.127, 18.106], [1.28, 0.653, 23.157], [1.408, 5.892, 19.736], [10.522, 4.153, 21.58], [2.429, 9.402, 23.576], [6.71, 9.555, 19.649], [5.229, 5.915, 23.518], [10.769, 0.637, 19.481], [3.86, 9.408, 22.042], [10.679, 4.216, 19.427], [2.883, 6.008, 18.345], [1.622, 0.496, 17.86], [5.231, 2.414, 23.52], [1.426, 9.362, 19.743], [10.522, 7.655, 21.58], [5.27, 7.66, 21.56], [9.285, 4.188, 17.958], [4.211, 4.414, 17.734], [9.113, 5.911, 22.064], [6.21, 3.404, 15.118], [9.112, 2.411, 22.064], [1.28, 7.656, 23.159], [7.998, 7.663, 21.769], [6.521, 0.663, 23.152], [5.229, 9.412, 23.516], [2.863, 9.319, 18.318], [1.281, 4.154, 23.159], [2.742, 0.655, 21.758], [5.27, 4.158, 21.563], [4.123, 0.539, 17.921], [2.481, 2.618, 16.222], [4.085, 5.801, 19.93], [6.522, 4.162, 23.151], [7.338, 5.87, 16.152], [9.408, 9.344, 19.881], [7.669, 5.912, 23.581], [6.622, 5.856, 19.586], [2.744, 4.158, 21.761], [10.485, 9.411, 23.536], [8.129, 9.338, 18.192], [6.769, 4.033, 17.839], [2.431, 2.404, 23.576], [6.903, 7.75, 17.922], [6.522, 7.662, 23.148], [6.677, 2.345, 19.646], [4.112, 2.457, 19.788], [8.009, 5.989, 18.134], [8.157, 2.448, 18.19], [1.705, 9.393, 14.879], [3.861, 2.407, 22.044], [7.672, 2.414, 23.586], [7.994, 0.664, 21.77], [5.486, 4.145, 19.468], [7.669, 9.414, 23.582], [3.86, 5.91, 22.044], [5.525, 0.643, 19.438], [2.741, 7.658, 21.757], [9.112, 9.413, 22.062], [4.112, 7.632, 17.968], [3.866, 3.506, 13.898], [1.624, 7.645, 17.864], [5.269, 0.661, 21.563], [10.489, 2.404, 23.532], [10.52, 0.651, 21.577], [10.733, 7.636, 19.457], [5.683, 4.811, 16.197], [8.125, 9.757, 16.088], [7.125, 10.388, 11.063], [6.772, 0.699, 17.64], [9.387, 0.663, 18.07], [4.12, 9.441, 19.907], [2.859, 5.625, 12.711], [2.345, 5.206, 15.292], [0.437, 7.383, 15.318], [6.623, 8.137, 14.471], [9.417, 7.628, 17.866], [8.576, 4.258, 14.29], [5.401, 2.152, 13.762], [10.772, 0.828, 15.465], [8.25, 1.967, 16.078], [6.132, 0.568, 14.894], [2.469, 9.156, 12.565], [5.564, 7.714, 19.464]]}, "run_times": ["melt and quench of 2 cells with the learned potential PET-MAD, 64 runs (161 atoms): 2,143 to 4,355 s each on 4 vCPUs (AMD EPYC, Intel Xeon).", "r²SCAN relaxation, 127 runs (161 atoms): 105 to 1,159 s each on 16 vCPUs (AMD EPYC, Intel Xeon).", "HSE06 single point, 4 runs (161 atoms): 403 to 1,160 s each on 16 vCPUs (AMD EPYC, Intel Xeon)."]}